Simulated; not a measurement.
{"formula": "Pd2ZnAl3", "space_group": "P4/mmm", "property": "plasma frequency and Fermi velocity", "method": {"name": "r²SCAN", "program": "The DFT code and BoltzTraP2 26.3.1", "known_error": "In our tests on 28 metals, its plasma frequencies missed the measured ones by 13% in the median and were mostly too high, most of all in the magnets Fe and FeSn, at 1.7 and 2.6 times the measured."}, "notes": ["BoltzTraP2 interpolated the bands from 1416 irreducible k-points. The sums over the Fermi surface are at 300 K, without spin–orbit coupling. The plasma frequency is Drude's, unscreened. All electrons are taken to have one mean free path λ, which isn't calculated. Correlations that make electrons heavier are left out."], "values": {"plasma_frequency_eV": 5.68, "rms_fermi_velocity_1e5_m_per_s": 9.91, "resistivity_times_mean_free_path_1e-16_ohm_m2": 15.9, "lowest_plasma_frequency_eV": 3.95, "highest_plasma_frequency_eV": 6.37, "resistivity_times_mean_free_path_along_best_axis_1e-16_ohm_m2": 13.1, "resistivity_times_mean_free_path_along_worst_axis_1e-16_ohm_m2": 27.6}, "structure": {"cell": {"a": 3.187, "c": 8.525}, "sites": [["Pd", "2g", 0, 0, 0.326], ["Zn", "1a", 0, 0, 0], ["Al", "1d", 0.5, 0.5, 0.5], ["Al", "2h", 0.5, 0.5, 0.1691]], "relaxed_in": "r²SCAN", "starting_structure": "a calculated one from the Alexandria database"}, "ground_state": {"method": "r²SCAN", "program": "dft", "energy_above_hull_meV_per_atom": 83, "magnetic_order": "none"}, "notes_on_the_results": {"notes": ["The plasma frequency is 6.37 eV in the ab plane and 3.95 along c, with a root mean square of 5.68. On their own k-mesh, these sums have 0.18 states per eV and atom at the Fermi level.", "The resistivity times λ is 13.1 × 10⁻¹⁶ Ω m² in the ab plane and 27.6 along c, with a harmonic mean of 15.9."]}, "run_times": {"this_property": ["r²SCAN single point with band energies, 5 runs (6 atoms, 486 k-points): from 9 s (bands at 93 k-points) to 16 s (bands at 320 k-points) on 4 vCPUs (AMD EPYC), summing to 63 s.", "r²SCAN single point with band energies, 2 runs (6 atoms, 486 k-points): 7 s (bands at 544 k-points) and 11 s (bands at 1,416 k-points) on 16 vCPUs (AMD EPYC).", "BoltzTraP2, band interpolation and Boltzmann transport, 4 runs (6 atoms, 4 bands): from 9 s (93 irreducible k-points) to 18 s (1,416 irreducible k-points) on 4 vCPUs (Intel Xeon), summing to 46 s.", "Together these used 12 vCPU-minutes."]}}